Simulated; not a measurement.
{"material": "GaN/In₀.₀₆₂₅Al₀.₈₁₂₅Ga₀.₁₂₅N on GaN(0001)", "family": "junctions of wurtzite nitrides and oxides", "design": {"substrate": "GaN", "face": "0001", "first": "GaN", "second": "In0.0625Al0.8125Ga0.125N"}, "junction": "GaN/In₀.₀₆₂₅Al₀.₈₁₂₅Ga₀.₁₂₅N on GaN(0001)", "substrate": "GaN", "face": "0001", "method": "VASP. Each layer is strained to the substrate's lattice and relaxed in r²SCAN+rVV10. Its band edges are HSE06's, plus the shift that spin–orbit coupling gives the valence edge in r²SCAN. A superlattice of the two, relaxed in r²SCAN, lines them up. An alloy's conduction edge is the centre of its lowest unfolded valley.", "check_against_measurements": {"summary": "Against ten measured wurtzite junctions, all with GaN or ZnO as one side, changes in the barrier for holes were worse than predicting none. That comes from ScAlN on GaN, which missed a second-hand value (Jin et al., 2020, as quoted by Lonergan et al., 2026) by 0.79 eV. Our DFT code gives the same barrier within 0.01, and the cause is unchecked. Scandium was left out of these rules after that was seen. The other nine missed by 0.07 on average, where their measured barriers average only 0.11 and none is over 0.25, so they miss the bar too. Of four barriers for electrons, two came out at about half the measured value, and one at over twice it. Larger barriers are unchecked, and the gaps weren't scored.", "properties": {"barrier for electrons": {"bar": "missed, with only four measured junctions against the six needed, which were 0.18 eV off on barriers that average 0.33", "least_change_taken_as_resolved": "0.35 eV"}, "barrier for holes": {"bar": "missed, with an error in a change of 0.25 eV, or 0.09 without one junction with scandium, where predicting no change has 0.17 and the bar is half of that", "least_change_taken_as_resolved": "0.35 eV"}}, "failed": {"barrier for holes, counting one junction with scandium, which was then left out of the family": "an error in a change of 0.25 eV, against a bar of 0.09 and 0.17 for predicting no change"}}, "limits": "The atoms are at rest and the interfaces abrupt. Each layer is taken as coherent and uniform, whether or not it could be grown so. This method's gaps are mostly too small, by up to about 0.3 eV in cubic III–V compounds, 0.5 in cubic II–VI ones and 0.9 in ZnO, so it can close a narrow gap that is really open. On this polar face the layers' polarisation gives them fields. The barriers are the steps at the interfaces, without those. An alloy's small cell can split its top valence bands without any strain, which lifts its valence edge. The small cell also mixes the valleys, so the conduction edge can lie 0.3 eV above the cell's lowest level, and is then uncertain by about 0.1. The line-up is the mean over two cuts of the alloy's cell, of which the first is shown.", "definition": "A barrier is the step in energy that a carrier meets in passing from the first layer into the second, as the mean of the superlattice's two interfaces. For electrons it is the second layer's conduction edge less the first's, and for holes the first layer's valence edge less the second's.", "barriers_eV": {"HSE06": {"electrons": 0.777, "holes": 0.459}, "HSE06 with spin–orbit coupling": {"electrons": 0.777, "holes": 0.462}}, "alignment_as_calculated": "of type I, with both carriers in the first layer", "fields_along_0001_in_the_superlattices_layers_MV_per_cm": [-3.3, 4.0], "first_layer": {"material": "GaN", "cell": "four atoms", "unstrained_a_by_Vegards_law_A": 3.182, "mean_strain_in_plane_percent": 0.0, "strain_along_growth_axis_percent": -0.0, "mean_tensile_stress_in_plane_GPa": 0.0, "mean_bond_lengths_A": {"Ga–N": 1.947}, "band_gap_eV": {"HSE06": 3.224, "HSE06 with spin–orbit coupling": 3.223}, "HSE06_valleys_above_conduction_edge_eV": {"Γ": [-0.0], "U": [2.18, 2.18, 2.18], "K": [3.11], "M": [3.15, 3.15, 3.15]}, "r2SCAN_splitting_of_top_two_valence_bands_eV": 0.004, "structure_before_relaxing": {"cell_A": [[3.182, 0.0, 0.0], [-1.591, 2.756, 0.0], [0.0, 0.0, 5.181]], "symbols": ["Ga", "N", "Ga", "N"], "positions_A": [[0.0, 1.837, 1.295], [0.0, 1.837, 3.238], [1.591, 0.919, 3.886], [1.591, 0.919, 0.648]]}, "structure_after_relaxing": {"cell_A": [[3.182, 0.0, 0.0], [-1.591, 2.756, 0.0], [0.0, 0.0, 5.181]], "symbols": ["Ga", "N", "Ga", "N"], "positions_A": [[0.0, 1.837, 1.291], [0.0, 1.837, 3.243], [1.591, 0.919, 3.881], [1.591, 0.919, 0.652]]}}, "second_layer": {"material": "In0.0625Al0.8125Ga0.125N", "cell": "one special quasirandom structure of 32 atoms", "unstrained_a_by_Vegards_law_A": 3.139, "mean_strain_in_plane_percent": 1.37, "strain_along_growth_axis_percent": -0.63, "mean_tensile_stress_in_plane_GPa": 6.2, "mean_bond_lengths_A": {"Al–N": 1.909, "Ga–N": 1.961, "In–N": 2.098}, "band_gap_eV": {"HSE06": 4.461, "HSE06 with spin–orbit coupling": 4.462}, "HSE06_valleys_above_conduction_edge_eV": {"Γ": [0.0], "U": [1.42, 1.41, 1.44], "K": [1.79], "M": [2.07, 2.07, 2.09]}, "r2SCAN_splitting_of_top_two_valence_bands_by_strain_and_the_cells_low_symmetry_eV": 0.163, "structure_before_relaxing": {"cell_A": [[6.364, 0.0, 0.0], [-3.182, 5.511, 0.0], [0.0, 0.0, 10.004]], "symbols": ["Al", "N", "In", "N", "Al", "N", "Al", "N", "Al", "N", "Al", "N", "Al", "N", "Al", "N", "Al", "N", "Al", "N", "Ga", "N", "Al", "N", "Al", "N", "Al", "N", "Al", "N", "Ga", "N"], "positions_A": [[0.0, 1.837, 1.25], [0.0, 1.837, 3.126], [1.591, 0.919, 3.752], [1.591, 0.919, 0.625], [0.0, 1.837, 6.252], [0.0, 1.837, 8.128], [1.591, 0.919, 8.754], [1.591, 0.919, 5.627], [-1.591, 4.593, 1.25], [-1.591, 4.593, 3.126], [0.0, 3.674, 3.752], [0.0, 3.674, 0.625], [-1.591, 4.593, 6.252], [-1.591, 4.593, 8.128], [0.0, 3.674, 8.754], [0.0, 3.674, 5.627], [3.182, 1.837, 1.25], [3.182, 1.837, 3.126], [4.773, 0.919, 3.752], [4.773, 0.919, 0.625], [3.182, 1.837, 6.252], [3.182, 1.837, 8.128], [4.773, 0.919, 8.754], [4.773, 0.919, 5.627], [1.591, 4.593, 1.25], [1.591, 4.593, 3.126], [3.182, 3.674, 3.752], [3.182, 3.674, 0.625], [1.591, 4.593, 6.252], [1.591, 4.593, 8.128], [3.182, 3.674, 8.754], [3.182, 3.674, 5.627]]}, "structure_after_relaxing": {"cell_A": [[6.364, 0.0, 0.0], [-3.182, 5.511, 0.0], [0.0, 0.0, 10.023]], "symbols": ["Al", "N", "In", "N", "Al", "N", "Al", "N", "Al", "N", "Al", "N", "Al", "N", "Al", "N", "Al", "N", "Al", "N", "Ga", "N", "Al", "N", "Al", "N", "Al", "N", "Al", "N", "Ga", "N"], "positions_A": [[-0.018, 1.85, 1.187], [-0.127, 1.915, 3.069], [1.587, 0.921, 3.732], [1.589, 0.916, 0.658], [-0.017, 1.848, 6.295], [-0.015, 1.843, 8.2], [1.583, 0.913, 8.753], [1.553, 0.9, 5.855], [-1.583, 4.572, 1.2], [-1.584, 4.447, 3.08], [-0.012, 3.665, 3.727], [0.014, 3.682, 0.623], [-1.588, 4.574, 6.285], [-1.558, 4.598, 8.181], [0.006, 3.678, 8.752], [-0.005, 3.668, 5.656], [3.202, 1.841, 1.197], [3.311, 1.908, 3.084], [4.779, 0.932, 3.715], [4.776, 0.901, 0.632], [3.204, 1.846, 6.284], [3.19, 1.802, 8.236], [4.776, 0.906, 8.763], [4.815, 0.906, 5.633], [1.584, 4.594, 1.241], [1.587, 4.593, 3.161], [3.196, 3.671, 3.712], [3.17, 3.683, 0.689], [1.589, 4.595, 6.218], [1.552, 4.615, 8.126], [3.168, 3.686, 8.765], [3.189, 3.714, 5.638]]}}, "superlattice_before_relaxing": {"cell_A": [[6.364, 0.0, 0.0], [-3.182, 5.511, 0.0], [0.0, 0.0, 30.577]], "symbols": ["Ga", "N", "Ga", "N", "Ga", "N", "Ga", "N", "Ga", "N", "Ga", "N", "Ga", "N", "Ga", "N", "Ga", "N", "Ga", "N", "Ga", "N", "Ga", "N", "Ga", "N", "Ga", "N", "Ga", "N", "Ga", "N", "Ga", "N", "Ga", "N", "Ga", "N", "Ga", "N", "Ga", "N", "Ga", "N", "Ga", "N", "Ga", "N", "Al", "N", "In", "N", "Al", "N", "Al", "N", "Al", "N", "Al", "N", "Al", "N", "Al", "N", "Al", "N", "Al", "N", "Ga", "N", "Al", "N", "Al", "N", "Al", "N", "Al", "N", "Ga", "N", "Al", "N", "In", "N", "Al", "N", "Al", "N", "Al", "N", "Al", "N", "Al", "N", "Al", "N"], "positions_A": [[0.0, 1.837, 1.291], [-0.0, 1.837, 3.243], [1.591, 0.919, 3.881], [1.591, 0.919, 0.652], [0.0, 1.837, 6.471], [-0.0, 1.837, 8.423], [1.591, 0.919, 9.062], [1.591, 0.919, 5.833], [0.0, 1.837, 11.652], [-0.0, 1.837, 13.604], [1.591, 0.919, 14.243], [1.591, 0.919, 11.014], [-1.591, 4.593, 1.291], [-1.591, 4.593, 3.243], [-0.0, 3.674, 3.881], [0.0, 3.674, 0.652], [-1.591, 4.593, 6.471], [-1.591, 4.593, 8.423], [-0.0, 3.674, 9.062], [0.0, 3.674, 5.833], [-1.591, 4.593, 11.652], [-1.591, 4.593, 13.604], [-0.0, 3.674, 14.243], [0.0, 3.674, 11.014], [3.182, 1.837, 1.291], [3.182, 1.837, 3.243], [4.773, 0.919, 3.881], [4.773, 0.919, 0.652], [3.182, 1.837, 6.471], [3.182, 1.837, 8.423], [4.773, 0.919, 9.062], [4.773, 0.919, 5.833], [3.182, 1.837, 11.652], [3.182, 1.837, 13.604], [4.773, 0.919, 14.243], [4.773, 0.919, 11.014], [1.591, 4.593, 1.291], [1.591, 4.593, 3.243], [3.182, 3.674, 3.881], [3.182, 3.674, 0.652], [1.591, 4.593, 6.471], [1.591, 4.593, 8.423], [3.182, 3.674, 9.062], [3.182, 3.674, 5.833], [1.591, 4.593, 11.652], [1.591, 4.593, 13.604], [3.182, 3.674, 14.243], [3.182, 3.674, 11.014], [-0.018, 1.85, 16.729], [-0.127, 1.915, 18.612], [1.587, 0.921, 19.274], [1.589, 0.916, 16.201], [-0.017, 1.848, 21.837], [-0.015, 1.843, 23.743], [1.583, 0.913, 24.296], [1.553, 0.9, 21.397], [-1.583, 4.572, 16.742], [-1.584, 4.447, 18.623], [-0.012, 3.665, 19.269], [0.014, 3.682, 16.165], [-1.588, 4.574, 21.827], [-1.558, 4.598, 23.723], [0.006, 3.678, 24.294], [-0.005, 3.668, 21.199], [3.202, 1.841, 16.739], [3.311, 1.908, 18.627], [4.779, 0.932, 19.257], [4.776, 0.901, 16.175], [3.204, 1.846, 21.827], [3.19, 1.802, 23.778], [4.776, 0.906, 24.305], [4.815, 0.906, 21.175], [1.584, 4.594, 16.783], [1.587, 4.593, 18.703], [3.196, 3.671, 19.255], [3.17, 3.683, 16.231], [1.589, 4.595, 21.761], [1.552, 4.615, 23.668], [3.168, 3.686, 24.307], [3.189, 3.714, 21.18], [-0.018, 1.85, 26.752], [-0.127, 1.915, 28.634], [1.587, 0.921, 29.297], [1.589, 0.916, 26.223], [-1.583, 4.572, 26.765], [-1.584, 4.447, 28.646], [-0.012, 3.665, 29.292], [0.014, 3.682, 26.188], [3.202, 1.841, 26.762], [3.311, 1.908, 28.65], [4.779, 0.932, 29.28], [4.776, 0.901, 26.198], [1.584, 4.594, 26.806], [1.587, 4.593, 28.726], [3.196, 3.671, 29.278], [3.17, 3.683, 26.254]]}, "superlattice_after_relaxing": {"cell_A": [[6.364, 0.0, 0.0], [-3.182, 5.511, 0.0], [0.0, 0.0, 30.577]], "symbols": ["Ga", "N", "Ga", "N", "Ga", "N", "Ga", "N", "Ga", "N", "Ga", "N", "Ga", "N", "Ga", "N", "Ga", "N", "Ga", "N", "Ga", "N", "Ga", "N", "Ga", "N", "Ga", "N", "Ga", "N", "Ga", "N", "Ga", "N", "Ga", "N", "Ga", "N", "Ga", "N", "Ga", "N", "Ga", "N", "Ga", "N", "Ga", "N", "Al", "N", "In", "N", "Al", "N", "Al", "N", "Al", "N", "Al", "N", "Al", "N", "Al", "N", "Al", "N", "Al", "N", "Ga", "N", "Al", "N", "Al", "N", "Al", "N", "Al", "N", "Ga", "N", "Al", "N", "In", "N", "Al", "N", "Al", "N", "Al", "N", "Al", "N", "Al", "N", "Al", "N"], "positions_A": [[-0.023, 1.849, 1.319], [-0.012, 1.843, 3.271], [1.592, 0.917, 3.865], [1.592, 0.917, 0.841], [0.004, 1.835, 6.47], [0.002, 1.837, 8.43], [1.592, 0.919, 9.06], [1.593, 0.918, 5.832], [0.002, 1.837, 11.648], [0.004, 1.837, 13.607], [1.592, 0.92, 14.252], [1.592, 0.919, 11.017], [-1.591, 4.563, 1.317], [-1.59, 4.577, 3.269], [0.006, 3.676, 3.895], [-0.002, 3.67, 0.609], [-1.589, 4.595, 6.471], [-1.59, 4.594, 8.43], [-0.0, 3.673, 9.06], [0.005, 3.676, 5.85], [-1.59, 4.595, 11.647], [-1.59, 4.597, 13.607], [0.007, 3.679, 14.227], [-0.001, 3.674, 11.018], [3.207, 1.85, 1.316], [3.196, 1.844, 3.269], [4.774, 0.912, 3.895], [4.775, 0.921, 0.607], [3.181, 1.835, 6.471], [3.183, 1.837, 8.43], [4.774, 0.921, 9.06], [4.775, 0.914, 5.85], [3.182, 1.837, 11.647], [3.18, 1.837, 13.607], [4.774, 0.913, 14.228], [4.774, 0.922, 11.017], [1.593, 4.591, 1.256], [1.593, 4.592, 3.232], [3.178, 3.676, 3.895], [3.186, 3.67, 0.603], [1.593, 4.592, 6.484], [1.592, 4.593, 8.439], [3.185, 3.674, 9.06], [3.18, 3.676, 5.85], [1.592, 4.594, 11.635], [1.592, 4.594, 13.587], [3.177, 3.679, 14.227], [3.185, 3.674, 11.017], [-0.021, 1.853, 16.743], [-0.128, 1.916, 18.614], [1.588, 0.92, 19.275], [1.592, 0.921, 16.233], [-0.019, 1.849, 21.833], [-0.017, 1.843, 23.731], [1.58, 0.913, 24.294], [1.552, 0.9, 21.389], [-1.59, 4.569, 16.745], [-1.588, 4.445, 18.618], [-0.012, 3.668, 19.268], [0.009, 3.681, 16.182], [-1.589, 4.575, 21.827], [-1.559, 4.598, 23.713], [0.004, 3.677, 24.292], [-0.006, 3.67, 21.189], [3.205, 1.852, 16.749], [3.311, 1.914, 18.626], [4.778, 0.932, 19.259], [4.773, 0.91, 16.186], [3.202, 1.847, 21.826], [3.188, 1.802, 23.768], [4.775, 0.907, 24.302], [4.813, 0.905, 21.168], [1.591, 4.593, 16.772], [1.589, 4.593, 18.689], [3.194, 3.674, 19.262], [3.174, 3.681, 16.187], [1.586, 4.596, 21.762], [1.549, 4.615, 23.661], [3.166, 3.686, 24.305], [3.186, 3.716, 21.176], [-0.02, 1.846, 26.752], [-0.126, 1.909, 28.628], [1.589, 0.918, 29.307], [1.586, 0.915, 26.21], [-1.586, 4.573, 26.762], [-1.587, 4.448, 28.634], [-0.011, 3.665, 29.274], [0.011, 3.68, 26.179], [3.199, 1.838, 26.756], [3.307, 1.904, 28.63], [4.773, 0.93, 29.271], [4.775, 0.9, 26.186], [1.583, 4.594, 26.799], [1.588, 4.592, 28.708], [3.194, 3.665, 29.264], [3.168, 3.682, 26.242]]}, "run_times": ["r²SCAN+rVV10 relaxation of a strained layer in VASP, 2 runs (4 to 32 atoms): 84 to 1,087 s each on 16 vCPUs (AMD EPYC, Intel Xeon).", "r²SCAN and HSE06 levels of a strained layer in VASP, 2 runs (4 to 32 atoms): 319 to 1,267 s each on 16 vCPUs (AMD EPYC, Intel Xeon).", "r²SCAN levels of a strained layer, without and with spin–orbit coupling, in VASP, 2 runs (4 to 32 atoms): 88 to 357 s each on 16 vCPUs (AMD EPYC).", "r²SCAN relaxation of the superlattice in VASP, 3 runs (96 atoms): 2,015 to 4,467 s each on 60 vCPUs (Intel Xeon)."]}